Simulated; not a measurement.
{"formula": "RhIr2Sn4", "space_group": "R-3m", "property": "relaxed structure and formation energy", "method": {"name": "r²SCAN", "program": "our DFT code", "known_error": "On alloys and other crystals with few anions or none in our tests, it missed measured formation enthalpies by 0.05 eV per atom and volumes by 1.5% on average. Its competing phases and elements may have used any of our builds. Put on one zero, their energies agreed within 0.13 meV per atom in nine of ten, but about one magnetic run in fifty ended in another state."}, "notes": ["A learned potential took the relaxation's first steps, and DFT finished it. No distortion of lower symmetry was looked for, except any that an order of spins or orbitals brings, so the crystal may be unstable against one.", "The values with spin–orbit coupling rest on a further run, with no atom moved. All the others leave it out. In our tests on six compounds, our DFT code and VASP differed by 0.01 eV per atom on average in the coupling's effect on the formation energy.", "The hull is built from a list of measured and predicted phases of these elements, in the same method. Most of those were relaxed by a learned potential and then loosely by DFT, which in a few left the potential's cell as it was.", "In our tests the cohesive energies of 22 transition metals missed by 0.4 eV per atom on average, and a compound carries its elements' errors in proportion.", "The states at the Fermi level are averaged over about 0.1 eV.", "A label such as Sn1 counts that element's sites, in the structure's order.", "The formation energy is relative to fcc Rh, fcc Ir and grey Sn.", "Our list of phases has no other structure of this formula, so none was compared.", "r²SCAN puts grey tin, the reference for Sn, about 0.1 eV per atom too far below white tin, the metal (against the real difference in Mehl et al., arXiv:2010.07168). So a metal's formation energy can be about 0.1 eV too high for each Sn atom, as our fit to measured intermetallics also finds, with a wide scatter. That changes its energy above the hull only where elemental Sn is a competing phase."], "values": {"formation_energy_eV_per_atom": -0.298, "energy_above_hull_meV_per_atom": 43, "cohesive_energy_eV_per_atom": 4.97, "band_gap_eV": 0.0, "states_at_fermi_level_per_eV_per_atom": 0.36, "unenhanced_sommerfeld_coefficient_mJ_per_K2_per_mol_of_atoms": 0.85, "density_g_per_cm3": 11.26, "volume_Å3_per_atom": 20.26, "magnetic_order": "none", "formation_energy_with_spin_orbit_eV_per_atom": -0.285, "band_gap_with_spin_orbit_eV": 0.0, "states_at_fermi_level_with_spin_orbit_per_eV_per_atom": 0.38, "dimensions_of_bonding": 3, "is_polar": false, "nearest_neighbours_Å": {"Ir–Sn": 2.63, "Rh–Sn": 2.73}, "neighbours": {"Rh": "6 Sn at 2.73 Å and 2 Ir at 2.76 Å", "Ir": "7 Sn (3 at 2.63, 3 at 2.81 and 1 at 2.89 Å) and 1 Rh at 2.76 Å", "Sn1": "4 Ir (3 at 2.63 and 1 at 2.89 Å) and 3 Sn at 3.01 Å", "Sn2": "3 Rh at 2.73 Å and 3 Ir at 2.81 Å"}, "lowest_mixture_of_other_formulas": [{"formula": "RhIrSn2", "space_group": "P2_1/c", "share_of_atoms": 0.571, "formation_energy_eV_per_atom": -0.374, "structure_is_from": "our own calculations"}, {"formula": "IrSn2", "space_group": "Fm-3m", "share_of_atoms": 0.429, "formation_energy_eV_per_atom": -0.298, "structure_is_from": "the Materials Project"}], "energy_above_that_mixture_meV_per_atom": 43}, "structure": {"cell": {"a": 4.155, "c": 28.461}, "sites": [["Rh", "3a", 0, 0, 0], ["Ir", "6c", 0, 0, 0.097], ["Sn", "6c", 0, 0, 0.1985], ["Sn", "6c", 0, 0, 0.3793]], "relaxed_in": "r²SCAN", "before_relaxation": {"source": "a calculated one from the Alexandria database", "space_group": "R-3m", "cell": {"a": 4.196, "c": 28.668}, "sites": [["Rh", "3a", 0, 0, 0], ["Ir", "6c", 0, 0, 0.0966], ["Sn", "6c", 0, 0, 0.1987], ["Sn", "6c", 0, 0, 0.3797]]}}, "notes_on_the_results": {"notes": ["No lower state came from starting with parallel or opposed spins."]}, "run_times": {"relaxation_and_ground_state": ["The learned potential PET-MAD, first guess at the structure, which DFT may not use (7 atoms): 17 s on 4 vCPUs (AMD EPYC).", "Our DFT code, r²SCAN single point, 7 runs (7 atoms): from 8 s (338 k-points, light settings) to 25 s (338 k-points, spin-polarised, light settings) on 4 vCPUs, summing to 1.8 min.", "Our DFT code, r²SCAN single point, 3 runs (14 atoms, spin-polarised, light settings): from 10 s (169 k-points) to 22 s (196 k-points) on 16 vCPUs (AMD EPYC), summing to 50 s.", "Our DFT code, r²SCAN relaxation (7 atoms, 338 k-points, 5 steps): 19 s on 4 vCPUs (AMD EPYC).", "Our DFT code, r²SCAN single point with band energies (7 atoms, 392 k-points, bands at 180 k-points): 23 s on 4 vCPUs (AMD EPYC).", "Our DFT code, r²SCAN single point with density of states (7 atoms, 121 k-points, 968-point k-mesh for the density of states): 18 s on 4 vCPUs (AMD EPYC).", "Our DFT code, r²SCAN+SOC single point with density of states (7 atoms, 121 k-points, 968-point k-mesh for the density of states): 12 s on 16 vCPUs (AMD EPYC).", "Together these used 29 vCPU-minutes."]}}